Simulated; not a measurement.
{"series": "Capture at the (+1/0) level of N on a cation's site, in several hosts", "what_changes": "the host", "about": "These values are gathered from the members' own records, and the series may have further members that aren't given here. A pair of members is compared in the methods that have both. The methods disagree on it if two put it in opposite orders, each by more than any stated margin, and it's otherwise too close to tell if one is within that margin. Signs are counted likewise. A percentage is null where the mean size is within the margin. Agreement between methods doesn't show that they're right.", "quantities": [{"quantity": "the level above the valence band, in eV", "methods_and_checks": ["DFT, in supercells of 120 to 224 sites, with the screened hybrid HSE06, r²SCAN with 1/ε∞ of exact exchange (DD-r²SCAN), the middle-range hybrid HISS and plain r²SCAN. Each has its own band edges and its own curves, along the line between the two charges' minima. A small v is a vacancy. HSE06's levels passed their lab check, missing 55 measured ones, mostly in Si, Ge and GaN, by 0.13 eV on average (10% of the gap), while HISS's and r²SCAN's failed it. HSE06's differences within a host missed by 0.14 eV, nearly their own mean size, its only three in oxides were about 0.4 eV too shallow, and no gate oxide or silicon nitride was checked."], "members": [{"member": "N_Ga in wurtzite GaN", "HSE06": 1.85, "DD-r²SCAN": 2.08, "HISS": 2.21, "r²SCAN": 1.38}, {"member": "N_B in bulk hexagonal BN", "note": "Its own record has further notes.", "HSE06": 1.99, "DD-r²SCAN": 2.6, "HISS": 2.43, "r²SCAN": 1.46}, {"member": "N_Al in wurtzite AlN", "note": "Its own record has further notes.", "HSE06": 2.24, "DD-r²SCAN": 2.75, "HISS": 2.71, "r²SCAN": 1.73}, {"member": "N_Si in β-Si₃N₄", "note": "Its own record has further notes.", "HSE06": 1.15, "DD-r²SCAN": 1.51, "HISS": 1.55, "r²SCAN": 0.43}, {"member": "N_B in cubic BN", "HSE06": 2.8, "DD-r²SCAN": 3.25, "HISS": 3.16}]}, {"quantity": "the mean of the two charges' relaxation energies, in eV", "methods_and_checks": ["DFT, in supercells of 120 to 224 sites, with the screened hybrid HSE06, r²SCAN with 1/ε∞ of exact exchange (DD-r²SCAN), the middle-range hybrid HISS and plain r²SCAN. Each has its own band edges and its own curves, along the line between the two charges' minima. A small v is a vacancy. These missed their lab check: 20 in HSE06, mostly in GaN, were too large by 0.17 eV on average (53% of their mean), as an offset and not a factor, though changes within a host were good to 28%."], "members": [{"member": "N_Ga in wurtzite GaN", "HSE06": 0.64, "DD-r²SCAN": 0.68, "HISS": 0.74, "r²SCAN": 0.6}, {"member": "N_B in bulk hexagonal BN", "note": "Its own record has further notes.", "HSE06": 0.95, "DD-r²SCAN": 1.03, "HISS": 0.99, "r²SCAN": 0.95}, {"member": "N_Al in wurtzite AlN", "note": "Its own record has further notes.", "HSE06": 1.22, "DD-r²SCAN": 1.3, "HISS": 1.35, "r²SCAN": 1.16}, {"member": "N_Si in β-Si₃N₄", "note": "Its own record has further notes.", "HSE06": 1.81, "DD-r²SCAN": 1.95, "HISS": 2.22, "r²SCAN": 1.45}, {"member": "N_B in cubic BN", "HSE06": 0.96, "DD-r²SCAN": 1.01, "HISS": 1.05, "r²SCAN": 0.91}], "agreement": {"margin": 0.03, "all methods": {"on_each_member's_sign": {"agree": 5, "disagree": 0}, "on_each_pair's_order": {"agree": 9, "disagree": 1}}, "DD-r²SCAN against HSE06": {"on_each_member's_sign": {"agree": 5, "disagree": 0}, "on_each_pair's_order": {"agree": 9, "disagree": 0, "too_close_to_tell": 1}, "mean_difference": 0.078, "mean_absolute_difference_as_percent_of_the_mean_size": 7.0, "mean_absolute_difference_in_changes_between_members_as_percent_of_their_mean_size": 8.8}, "HISS against HSE06": {"on_each_member's_sign": {"agree": 5, "disagree": 0}, "on_each_pair's_order": {"agree": 9, "disagree": 0, "too_close_to_tell": 1}, "mean_difference": 0.154, "mean_absolute_difference_as_percent_of_the_mean_size": 13.8, "mean_absolute_difference_in_changes_between_members_as_percent_of_their_mean_size": 29.9}, "r²SCAN against HSE06": {"on_each_member's_sign": {"agree": 5, "disagree": 0}, "on_each_pair's_order": {"agree": 9, "disagree": 0, "too_close_to_tell": 1}, "mean_difference": -0.102, "mean_absolute_difference_as_percent_of_the_mean_size": 9.1, "mean_absolute_difference_in_changes_between_members_as_percent_of_their_mean_size": 28.4}}}, {"quantity": "the classical barrier to capturing an electron, in eV, where the level is in the gap and the curves give one under 2.5", "methods_and_checks": ["DFT, in supercells of 120 to 224 sites, with the screened hybrid HSE06, r²SCAN with 1/ε∞ of exact exchange (DD-r²SCAN), the middle-range hybrid HISS and plain r²SCAN. Each has its own band edges and its own curves, along the line between the two charges' minima. A small v is a vacancy. These missed their lab check: half of 16 in HSE06 were 0.12 to 2.3 eV where the measured activation energy is under 0.09, so a high one doesn't show that the real capture is slow."], "members": [{"member": "N_Ga in wurtzite GaN"}, {"member": "N_B in bulk hexagonal BN", "note": "Its own record has further notes. HSE06's is not found, as the level stops moving."}, {"member": "N_Al in wurtzite AlN", "note": "Its own record has further notes. HSE06's is not found, as the level stops moving."}, {"member": "N_Si in β-Si₃N₄", "note": "Its own record has further notes. HSE06's is not found, as the level stops moving."}, {"member": "N_B in cubic BN", "note": "HSE06's, DD-r²SCAN's and HISS's rest on an extended curve."}]}, {"quantity": "the classical barrier to capturing a hole, in eV, where the level is in the gap and the curves give one under 2.5", "methods_and_checks": ["DFT, in supercells of 120 to 224 sites, with the screened hybrid HSE06, r²SCAN with 1/ε∞ of exact exchange (DD-r²SCAN), the middle-range hybrid HISS and plain r²SCAN. Each has its own band edges and its own curves, along the line between the two charges' minima. A small v is a vacancy. These missed their lab check: half of 16 in HSE06 were 0.12 to 2.3 eV where the measured activation energy is under 0.09, so a high one doesn't show that the real capture is slow."], "members": [{"member": "N_Ga in wurtzite GaN", "note": "HSE06's, DD-r²SCAN's, HISS's and r²SCAN's rest on an extended curve. In HISS the carrier moves to other atoms on the way to the valence band, and the curves follow it."}, {"member": "N_B in bulk hexagonal BN", "note": "Its own record has further notes. r²SCAN's rests on an extended curve.", "r²SCAN": 0.09}, {"member": "N_Al in wurtzite AlN", "note": "Its own record has further notes. HSE06's is 0.1 to 0.3, by where the extension begins. HISS's and r²SCAN's rest on an extended curve.", "r²SCAN": 0.0}, {"member": "N_Si in β-Si₃N₄", "note": "Its own record has further notes.", "HSE06": 0.01, "HISS": 0.02, "r²SCAN": 0.03}, {"member": "N_B in cubic BN", "note": "HSE06's rests on an extended curve."}]}]}